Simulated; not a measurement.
{"formula": "SrPtUO6", "space_group": "P-31c", "property": "relaxed structure and formation energy", "method": {"name": "r²SCAN", "program": "dft", "known_error": "On compounds of Pa to Cm in our tests, with or without rVV10, it missed over 50 measured formation enthalpies by 0.07 to 0.08 eV per atom and 147 volumes by 2.2% on average. Its competing phases and elements may have used any of our builds. Put on one zero, their energies agreed within 0.13 meV per atom in nine of ten, but about one magnetic run in fifty ended in another state."}, "notes": ["A learned potential took the relaxation's first steps, and DFT finished it. No distortion of lower symmetry was looked for, except any that an order of spins or orbitals brings, so the crystal may be unstable against one.", "The values with spin–orbit coupling rest on a further run, with no atom moved. All the others leave it out. With Pa to Cm we haven't tested the coupling's effect on the formation energy against measurement, and it can differ much between functionals and between programs.", "The hull is built from a list of measured and predicted phases of these elements, in the same method. Most of those were relaxed by a learned potential and then loosely by DFT, which in a few left the potential's cell as it was.", "In our tests the cohesive energies of 22 transition metals missed by 0.4 eV per atom on average, and a compound carries its elements' errors in proportion.", "In our tests the cohesive energies of Th to Cm missed by up to 1 eV per atom.", "The formation energy is relative to fcc Sr (ferromagnetic in r²SCAN, unlike the real metal; the moments lower that metal by about 8 meV per Sr atom), fcc Pt, α-U and O₂ molecules.", "Our list of phases has no other structure of this formula, so none was compared.", "Uranium has no stable isotope, so this crystal is radioactive.", "Where empty 5f levels set the gap, that in r²SCAN can be far narrower than a hybrid functional's, and we haven't tested it against measurement.", "With spin–orbit coupling a gap in r²SCAN is usually too narrow, so it needn't be nearer the real one than the gap without."], "structure": {"cell": {"a": 5.351, "c": 11.024}, "sites": [["Sr", "2b", 0, 0, 0], ["Pt", "2c", "1/3", "2/3", 0.25], ["U", "2d", "2/3", "1/3", 0.25], ["O", "12i", 0.0104, 0.3643, 0.1472]], "relaxed_in": "r²SCAN", "before_relaxation": {"source": "a calculated one from the Alexandria database", "space_group": "P-31c", "cell": {"a": 5.394, "c": 11.154}, "sites": [["Sr", "2b", 0, 0, 0], ["Pt", "2c", "1/3", "2/3", 0.25], ["U", "2d", "2/3", "1/3", 0.25], ["O", "12i", 0.008, 0.3635, 0.147]]}}, "values": {"formation_energy_eV_per_atom": -2.44, "energy_above_hull_meV_per_atom": 69, "cohesive_energy_eV_per_atom": 5.77, "band_gap_eV": 1.43, "gap_is_direct": true, "least_direct_gap_eV": 1.43, "density_g_per_cm3": 7.49, "volume_Å3_per_atom": 15.19, "magnetic_order": "none", "formation_energy_with_spin_orbit_eV_per_atom": -2.479, "band_gap_with_spin_orbit_eV": 1.29, "least_direct_gap_with_spin_orbit_eV": 1.29, "dimensions_of_bonding": 3, "is_polar": false, "nearest_neighbours_Å": {"Pt–O": 2.02, "U–O": 2.1, "Sr–O": 2.52}, "neighbours": {"Sr": "6 O at 2.52 Å [SrO₆ octahedron, angles 83 to 97°]", "Pt": "6 O at 2.02 Å [PtO₆ octahedron, angles 85 to 92°]", "U": "6 O at 2.10 Å [UO₆ octahedron, angles 81 to 94°]", "O": "1 Pt at 2.02 Å, 1 U at 2.10 Å and 1 Sr at 2.52 Å"}, "shortest_distances_of_other_pairs_Å": {"Pt–U": 3.09}, "lowest_mixture_of_other_formulas": [{"formula": "SrUO4", "space_group": "R-3m", "share_of_atoms": 0.667, "formation_energy_eV_per_atom": -3.451, "structure_is_from": "the Materials Project"}, {"formula": "PtO2", "space_group": "Pnnm", "share_of_atoms": 0.333, "formation_energy_eV_per_atom": -0.625, "structure_is_from": "the Materials Project"}], "energy_above_that_mixture_meV_per_atom": 69}, "notes_on_the_results": {"notes": ["Through its 6 O, Sr shares corners with 6 Pt and 6 U. Through its 6 O, Pt shares edges with 3 U, and corners with 6 Sr. Through its 6 O, U shares edges with 3 Pt, and corners with 6 Sr.", "No moments survive from a start with parallel spins.", "The band gap is direct, at Γ."]}, "run_times": {"relaxation_and_ground_state": ["The learned potential PET-OMat, first guess at the structure, which DFT may not use (18 atoms): 12 s on 4 vCPUs (AMD EPYC).", "r²SCAN single point, 3 runs (18 atoms): from 11 s (32 k-points) to 26 s (196 k-points) on 4 vCPUs (Intel Xeon), summing to 58 s.", "r²SCAN relaxation (18 atoms, 48 k-points, 4 steps): 66 s on 4 vCPUs (Intel Xeon).", "r²SCAN single point with band energies, 2 runs (18 atoms, 48 k-points): 13 s (bands at 3 k-points) and 21 s (bands at 35 k-points) on 4 vCPUs (Intel Xeon).", "r²SCAN+SOC single point with band energies, 2 runs (18 atoms, 32 k-points): 14 s (bands at 6 k-points) and 27 s (with a search for the band edges over many further k-points) on 16 vCPUs (Intel Xeon).", "Together these used 22 vCPU-minutes."]}}